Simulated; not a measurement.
{"formula": "NiAl", "space_group": "Pm-3m", "property": "relaxed structure and ground state", "method": {"name": "PBEsol", "program": "VASP 6.6.1", "in_general": "The crystal is relaxed with density functional theory in VASP, a plane-wave PAW code, using PBEsol, a GGA functional, with spin. DFT starts from a learned potential's guess (PET-MAD or PET-OMat) where that lies near the starting structure, and from the starting structure too where the guess goes far. A few collinear magnetic orders are tried wherever a moment survives, and the relaxation keeps the starting symmetry unless such an order lowers it. All this is at 0 K, for perfectly ordered crystals, without zero-point energy, spin–orbit coupling, a Hubbard U or long-range dispersion forces. VASP gives the energies, forces and stresses, and our own optimiser moves the atoms and the cell, with the stress corrected for the finite cutoff."}, "structure": {"cell": {"a": 2.863}, "sites": [["Ni", "1a", 0, 0, 0], ["Al", "1b", 0.5, 0.5, 0.5]], "relaxed_in": "PBEsol", "starting_structure": "a measured one from the Crystallography Open Database", "before_relaxation": {"space_group": "Pm-3m", "cell": {"a": 2.881}, "sites": [["Ni", "1a", 0, 0, 0], ["Al", "1b", 0.5, 0.5, 0.5]]}}, "values": {"volume_Å3_per_atom": 11.74, "density_g_per_cm3": 6.06, "formation_energy_eV_per_atom": -0.675, "band_gap_eV": 0.0, "magnetic_order": "none"}, "measured": ["Measured at an unlisted temperature: a = 2.881 Å (Wyckoff, Crystal Structures, volume 1, 1963; COD 9008802). The relaxed volume is 1.9% smaller."], "notes_on_the_results": {"notes": ["Relaxed NiAl: space group Pm-3m, 2 atoms in the primitive cell, 11.74 Å³ per atom, 6.06 g/cm³", "Neighbours: Ni has 8 Al at 2.48 Å and 6 Ni at 2.86 Å. Al has 8 Ni at 2.48 Å and 6 Al at 2.86 Å.", "Formation energy: −0.675 eV per atom, from ferromagnetic fcc Ni (space group Fm-3m) and fcc Al (space group Fm-3m).", "Magnetism: no moments. No lower state came from starting with parallel spins.", "Band gap (PBEsol): none, so it is a metal. The density of states at the Fermi level, averaged over about 0.1 eV, is 0.40 per eV per atom."]}, "run_times": {"this_calculation": ["VASP, PBEsol single point, 3 runs (2 atoms, light settings): from 9 s (13×13×13 k-mesh) to 18 s (13×13×13 k-mesh, spin-polarised) on 16 vCPUs (AMD EPYC), summing to 38 s.", "The learned potential PET-OMat, finite-difference Hessian to precondition DFT's relaxation, 2 runs (2 atoms): 8 to 10 s each on 4 vCPUs.", "VASP, PBEsol relaxation, 2 runs (2 atoms, 3 steps): 19 s (2,048 k-points) and 25 s (4,394 k-points) on 16 vCPUs (AMD EPYC).", "VASP, PBEsol single point with band energies (2 atoms, 2,048 k-points, bands at 176 k-points): 13 s on 16 vCPUs (AMD EPYC).", "Together these used 27 vCPU-minutes."]}}